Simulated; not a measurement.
{"formula": "K3Cu3As2", "space_group": "R-3m", "property": "lattice thermal conductivity", "of": {"temperature_K": 300}, "method": {"name": "the phonons' Boltzmann equation with three-phonon, four-phonon and isotope scattering, and wave-like tunnelling between branches, on forces from r²SCAN", "program": "The DFT code, phono3py 4.13 and FourPhonon 1.3, with our own scripts for the force constants", "known_error": "In our test of r²SCAN near 300 K on 7 crystals with such strongly damped phonons, it was typically a factor of 1.4 from the measured value, and mostly too low."}, "notes": ["The crystal is taken as perfectly ordered, and any mixing of its elements on one kind of site, as in a solid solution, would usually lower the conductivity, and greatly if their masses differ widely.", "The conductivity is a mean over directions, for the perfect lattice as it is at 0 K, whether or not that survives to this temperature.", "The force constants were fitted to the forces in 108 randomly displaced supercells, with Born charges found by perturbation theory with r²SCAN.", "The strongest bonds set the cubic forces' share, which says little of a loosely held atom.", "The carriers' medians are weighted by the heat that each mode carries, and that of the free path needn't be the product of the other two. These medians follow whichever modes still carry the heat, so more scattering can raise them.", "Branches are counted from the lowest at each wavevector.", "The phonons' mesh has 1,521 wavevectors, and a listed mode's share of the heat is that of all its equivalent wavevectors together. The modes nearest Γ also stand for the longer waves that the mesh misses, so their shares, and those of the lowest frequencies, depend on the mesh. The four-phonon rates are sampled at random, so the lifetime and share of a mode that is scattered mostly that way can be far off.", "Tunnelling between branches is in the conductivity, and is left out of the shares of the heat and of the medians.", "An element's sites are numbered in the order in which the structure lists them.", "Wavevectors q are in the reciprocal axes of the conventional cell.", "The remaining notes are on the crystal's structure and ground state.", "The gap in r²SCAN is typically 20 to 30% too narrow, by our tests."], "caution": "Some of these results are doubtful; see the notes after them.", "values": {"conductivity_W_per_m_K": 0.66, "conductivity_by_axis_W_per_m_K": {"a": 0.68, "b": 0.68, "c": 0.62}, "isotopically_pure_conductivity_W_per_m_K": 0.66, "conductivity_in_100_nm_grains_W_per_m_K": 0.58, "conductivity_by_axis_within_one_100_nm_grain_W_per_m_K": {"a": 0.61, "b": 0.61, "c": 0.52}, "frequency_below_which_heat_is_carried_in_100_nm_grains_cm-1": {"50%": 34, "90%": 136}, "percent_of_heat_by_the_lowest_three_branches_in_100_nm_grains": 70, "lattice_thermal_diffusivity_mm2_per_s": 0.4, "isochoric_heat_capacity_MJ_per_m3_K": 1.63, "heat_carriers": {"median_free_path_nm": 9.3, "median_speed_km_per_s": 2.1, "median_lifetime_ps": 4.0, "percent_of_heat_capacity_that_carries_half_the_heat": 0.78}, "frequency_below_which_heat_is_carried_cm-1": {"50%": 30, "90%": 130}, "percent_of_heat_by_frequency_cm-1": {"0 to 20": 30, "20 to 40": 34, "40 to 60": 10, "60 to 80": 3, "80 to 100": 6, "100 to 120": 3, "120 to 140": 5, "140 to 160": 2, "160 to 180": 1, "over 180": 4}, "percent_of_heat_by_branch": {"1": 24, "2": 32, "3": 19, "4": 0, "5": 0, "6": 1, "7 to 24": 24}, "modes_that_carry_the_most_heat": [{"branch": 2, "at": "q = (1/13, 0, 0)", "equivalent_wavevectors": 6, "frequency_cm-1": 10, "speed_km_per_s": 2.4, "lifetime_ps": 38, "percent_of_heat": 6.1}, {"branch": 3, "at": "q = (1/13, 0, 0)", "equivalent_wavevectors": 6, "frequency_cm-1": 18, "speed_km_per_s": 3.7, "lifetime_ps": 12, "percent_of_heat": 4.5}, {"branch": 1, "at": "q = (1/13, 0, 0)", "equivalent_wavevectors": 6, "frequency_cm-1": 9, "speed_km_per_s": 2.3, "lifetime_ps": 22, "percent_of_heat": 3.2}, {"branch": 2, "at": "q = (1/13, 0, 1/3)", "equivalent_wavevectors": 6, "frequency_cm-1": 19, "speed_km_per_s": 2.4, "lifetime_ps": 17, "percent_of_heat": 2.7}, {"branch": 3, "at": "q = (0, 0, 1/3)", "equivalent_wavevectors": 2, "frequency_cm-1": 20, "speed_km_per_s": 3.6, "lifetime_ps": 16, "percent_of_heat": 2.3}, {"branch": 2, "at": "q = (0, 1/13, 1/3)", "equivalent_wavevectors": 6, "frequency_cm-1": 15, "speed_km_per_s": 2.3, "lifetime_ps": 16, "percent_of_heat": 2.2}, {"branch": 2, "at": "q = (1/13, 1/13, 1/3)", "equivalent_wavevectors": 12, "frequency_cm-1": 20, "speed_km_per_s": 2.2, "lifetime_ps": 10, "percent_of_heat": 2.1}, {"branch": 1, "at": "q = (1/13, 1/13, 1/3)", "equivalent_wavevectors": 12, "frequency_cm-1": 18, "speed_km_per_s": 2.5, "lifetime_ps": 7.3, "percent_of_heat": 1.9}], "heat_capacity_weighted_anharmonic_linewidth_percent_of_frequency": 7.8, "that_linewidth_without_four_phonon_scattering_percent": 3.1, "cubic_forces_at_classical_thermal_displacements_percent_of_harmonic": 26, "four_phonon_percent_of_heat_carrying_phonons_scattering": 30, "tunnelling_percent_of_conductivity": 23}, "structure": {"cell": {"a": 5.749, "c": 20.505}, "sites": [["K", "3a", 0, 0, 0], ["K", "6c", 0, 0, 0.4105], ["Cu", "9d", 0.5, 0, 0.5], ["As", "6c", 0, 0, 0.2469]], "relaxed_in": "r²SCAN", "starting_structure": "a calculated one from the Materials Project"}, "ground_state": {"method": "r²SCAN", "program": "dft", "energy_above_hull_meV_per_atom": 0, "magnetic_order": "none"}, "notes_on_the_results": {"notes": ["The conductivity would be 49% higher without four-phonon scattering, and 1% higher in the relaxation-time approximation.", "Our own correction for the longest sound waves, which phono3py's mesh samples poorly, gives 9% of the conductivity.", "The grains' walls are taken to scatter every phonon. The conductivity in grains includes 0.15 W/(m K) of tunnelling, which was calculated again with the walls' scattering added to the modes' widths. The values by axis within one grain include tunnelling.", "Tunnelling isn't calculated again for the mean values without four-phonon scattering and with one isotope of each element, but is held at 0.15 W/(m K).", "By the fitted force constants, the lowest optical mode at Γ is 58 cm⁻¹, with 70% of its kinetic energy on Cu and 21% on As; and the lowest mode of the waves that double the cell, at q = (0, 1/2, 1), is 35 cm⁻¹, moving the atoms mostly perpendicular to c, with 47% of its kinetic energy on Cu, 42% on As and 11% on K (11% on K2). Under 40 cm⁻¹ the fit can be off by tens of cm⁻¹, and can hide a weak instability. A mode can be low because its atoms are heavy, so these shares needn't show which atom is held most loosely.", "At 300 K its phonons are strongly damped. Heat then also shifts their frequencies, which is left out, and can change the value by a third or more.", "A separate calculation of its harmonic spectrum, by frozen waves, found no imaginary mode at its own wavevectors."]}, "run_times": {"this_property": ["Drawing of randomly displaced supercells: 1 s on 4 vCPUs (Intel Xeon).", "r²SCAN single point, 68 runs: from 11 s (32 atoms, 12 k-points) to 29 s (40 atoms, 18 k-points) on 16 vCPUs, summing to 17 min.", "r²SCAN single point, 44 runs: from 20 s (24 atoms, 9 k-points) to 40 s (24 atoms, 18 k-points) on 4 vCPUs (AMD EPYC), summing to 21 min.", "r²SCAN DFPT permittivity and Born charges with their ground state (8 atoms, 196 k-points, further k-points of its own for the field's response): 23 s on 16 vCPUs (AMD EPYC).", "phono3py and FourPhonon, phonon Boltzmann transport with three-phonon scattering and randomly sampled four-phonon processes, after a fit of force constants to given forces (8 atoms, 1,521 three-phonon q-points): 2.9 min on 16 vCPUs (Intel Xeon).", "Together these used 6.7 vCPU-hours."]}}